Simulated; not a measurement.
{"material": "amorphous Hf₀.₇Y₀.₃O₁.₁₃N₀.₄₈ on monolayer WSe₂", "family": "amorphous insulators on monolayer channels", "design": {"channel": "WSe2", "host": "Hf", "guest": "Y", "share": 0.3, "nitrogen": 0.3}, "what": "one periodic stack of amorphous Hf₀.₇Y₀.₃O₁.₁₃N₀.₄₈ and monolayer WSe₂, with two interfaces", "formula": "Hf33W12Y14H8N24O55Se24", "method": "A stack is periodic, with one perfect trigonal prismatic sheet of 12 formula units between the two faces of a film of the insulator. The film was melted and quenched alone by the learned potential PET-MAD, with every mass set to 25 u, and four hydrogens on each face, which extra anions balance (two H₂O in an oxide). Restraints kept it within 21 Å, the anions apart, and each hydrogen on an anion near its face. That potential, with D3's dispersion, laid the sheet on the film and set the stack's height. Then r²SCAN+rVV10 relaxed its atoms for up to about eight steps at Γ, and r²SCAN at one other k-point lined up the sheet and the film's middle by the potentials at their atoms. The insulator's edges are medians over 6 cells of the glass alone, which PET-MAD quenched and r²SCAN relaxed. They are from PBE0 with 1/ε∞ of exact exchange, in one snapshot of PET-MAD's zero-point and 300 K vibrations. The sheet is cut from the 2H crystal, as r²SCAN+rVV10 relaxes that. Its edges are the free sheet's in HSE06, each moved as spin–orbit coupling moves r²SCAN's. The code is our DFT code, but for the crystal, the spin–orbit shifts and the glass's ε∞, which are VASP's.", "check_against_measurements": {"summary": "This method failed its check, against 20 barriers for holes by photoemission on MoS₂ and WS₂ of one or more layers. A change of insulator was 1.31 eV off (root mean square), where 0.5 was allowed and predicting no change gives 1.28. The values were 1.0 eV off, and the worst, one each of TiO₂ and ZnO, 2.5 eV. Three changes of channel on silica were 0.95 eV off, against 0.57. Six conduction edges by internal photoemission were from 0.4 eV too low to 1.4 eV too high. These figures are from before hydrogen was tethered to the anions in the melt. The channel's gap, which the barrier for electrons subtracts, is unchecked, as are the density, the permittivity and the bonds.", "properties": {}}, "caveats": ["The barriers rest on the dipoles of the film's faces, which the potential and the assumed amount of hydrogen set, and the standard errors leave that out. The potential feels no long-range field, and nothing keeps a film unpolarised. So a stack's barriers are for the film's middle, between faces whose own can differ by 2 eV. An insulator that is grown on a sheet may meet it quite differently, and its screening of the sheet's gap isn't included.", "A stack has a gap if r²SCAN gives it over 0.3 eV at its one k-point. The others are averaged in, and the mean is unsound if they are the majority.", "By our own rule, a cell is partly crystallised if its cations' strongest Bragg peak is over half a perfect crystal's. Glassy ones have 0.15 to 0.4 of it, and some lie between.", "The hybrid's gaps of these glasses can miss those of real films by about 2 eV either way. Silica's is 9.9 eV against a measured 8.9 (Afanas'ev and Stesmans, 2000).", "The quick quench leaves defects in some films, such as molecules of water, or silicon with under four anions."], "this_stack": {"electron_barrier_ev": 1.375, "hole_barrier_ev": 1.089, "r2scan_gap_at_one_k_point_ev": 1.752}, "mean_of_all_stacks": {"electron_barrier_ev": 1.476, "hole_barrier_ev": 0.987, "percent_with_a_gap": 100.0}, "partly_crystallised": false, "strongest_bragg_peak_of_the_cations": 0.31, "closest_pair_across_without_hydrogen": {"atoms": "Se–N", "angstrom": 3.07}, "hydrogens_on_no_anion": 0, "oxygens_with_two_or_more_hydrogens": 0, "quench_ps": 14.7, "structure_from_learned_potential": {"lattice_angstrom": [[11.424, 0.0, 0.0], [-5.712, 9.894, 0.0], [0.0, 0.0, 23.959]], "sites_fractional": [["W", 0.1792, 0.6836, 0.0699], ["Se", 0.8476, 0.3528, 0.0006], ["Se", 0.8456, 0.3501, 0.1398], ["W", 0.3458, 0.0179, 0.0701], ["Se", 0.0098, 0.6823, 0.0022], ["Se", 0.0128, 0.684, 0.1398], ["W", 0.1794, 0.1848, 0.0709], ["Se", 0.8463, 0.8506, 0.9999], ["Se", 0.8448, 0.8515, 0.1398], ["W", 0.3452, 0.5171, 0.0694], ["Se", 0.0135, 0.1866, 0.002], ["Se", 0.0116, 0.1844, 0.1396], ["W", 0.5124, 0.8506, 0.0688], ["Se", 0.1795, 0.518, 0.9997], ["Se", 0.1801, 0.5185, 0.1397], ["W", 0.5125, 0.3507, 0.0704], ["Se", 0.1786, 0.018, 0.0019], ["Se", 0.1788, 0.0172, 0.1399], ["W", 0.68, 0.6844, 0.0699], ["Se", 0.3456, 0.3497, 0.0008], ["Se", 0.3458, 0.3516, 0.1396], ["W", 0.8468, 0.0172, 0.0693], ["Se", 0.5132, 0.6833, 0.9999], ["Se", 0.5119, 0.6832, 0.1382], ["W", 0.6797, 0.1865, 0.0689], ["Se", 0.3451, 0.8514, 0.0001], ["Se", 0.3457, 0.8508, 0.1386], ["W", 0.8447, 0.5164, 0.071], ["Se", 0.5113, 0.1843, 0.0003], ["Se", 0.513, 0.1836, 0.1397], ["W", 0.0111, 0.8508, 0.0707], ["Se", 0.6797, 0.5167, 0.0012], ["Se", 0.6786, 0.5176, 0.1401], ["W", 0.0137, 0.3531, 0.0703], ["Se", 0.68, 0.0184, 0.9998], ["Se", 0.6813, 0.0207, 0.1363], ["O", 0.4617, 0.7448, 0.5896], ["O", 0.7721, 0.54, 0.8097], ["O", 0.4189, 0.5796, 0.8072], ["N", 0.3844, 0.8961, 0.4462], ["N", 0.0375, 0.3461, 0.3861], ["O", 0.2151, 0.095, 0.5419], ["O", 0.6934, 0.9065, 0.6286], ["Hf", 0.5376, 0.3092, 0.8487], ["Hf", 0.6779, 0.0996, 0.7462], ["O", 0.6871, 0.2869, 0.8801], ["Y", 0.6651, 0.7824, 0.5533], ["N", 0.4153, 0.962, 0.5813], ["O", 0.075, 0.7771, 0.7632], ["O", 0.8258, 0.6981, 0.3185], ["Hf", 0.9614, 0.4047, 0.6075], ["O", 0.7594, 0.3016, 0.7647], ["Hf", 0.9679, 0.6854, 0.8298], ["Hf", 0.8766, 0.0896, 0.6242], ["O", 0.8688, 0.5449, 0.533], ["O", 0.5498, 0.4746, 0.8756], ["O", 0.8616, 0.4424, 0.334], ["Hf", 0.4121, 0.1838, 0.6995], ["O", 0.9094, 0.9296, 0.4413], ["O", 0.6004, 0.4053, 0.2927], ["Y", 0.2869, 0.5289, 0.604], ["O", 0.2799, 0.5847, 0.5175], ["O", 0.2776, 0.6202, 0.337], ["O", 0.5358, 0.7595, 0.4821], ["Y", 0.6097, 0.9201, 0.4187], ["Hf", 0.5298, 0.4668, 0.6003], ["Hf", 0.4071, 0.4413, 0.7456], ["Hf", 0.2081, 0.9197, 0.5809], ["O", 0.2592, 0.0412, 0.7561], ["Hf", 0.1914, 0.1998, 0.6178], ["Hf", 0.2656, 0.7743, 0.3812], ["Hf", 0.9284, 0.8126, 0.3833], ["N", 0.5493, 0.088, 0.6792], ["O", 0.4742, 0.8601, 0.3503], ["O", 0.2794, 0.9001, 0.3203], ["Hf", 0.5753, 0.1676, 0.5948], ["Y", 0.4807, 0.788, 0.7898], ["Hf", 0.005, 0.0009, 0.5146], ["Hf", 0.4292, 0.3245, 0.3477], ["O", 0.2158, 0.2406, 0.3447], ["O", 0.8416, 0.0113, 0.5396], ["N", 0.1219, 0.8317, 0.8848], ["Y", 0.195, 0.5026, 0.8302], ["Y", 0.8264, 0.1916, 0.4971], ["N", 0.5528, 0.318, 0.6373], ["Y", 0.0656, 0.2584, 0.7276], ["N", 0.5852, 0.4446, 0.4054], ["O", 0.189, 0.7577, 0.5342], ["Y", 0.0104, 0.1334, 0.3914], ["O", 0.5866, 0.1319, 0.3845], ["N", 0.0083, 0.0238, 0.6356], ["O", 0.6157, 0.7304, 0.3822], ["Hf", 0.7006, 0.4485, 0.4812], ["Y", 0.3057, 0.9331, 0.8209], ["O", 0.8835, 0.4976, 0.6603], ["O", 0.8475, 0.6204, 0.4285], ["O", 0.8467, 0.1434, 0.6992], ["O", 0.8104, 0.1024, 0.4131], ["O", 0.1069, 0.4636, 0.7466], ["O", 0.6673, 0.8253, 0.8354], ["O", 0.8619, 0.7842, 0.8437], ["Hf", 0.3823, 0.8008, 0.5206], ["O", 0.7388, 0.1547, 0.3004], ["Hf", 0.2896, 0.2653, 0.4825], ["O", 0.1074, 0.8049, 0.6484], ["O", 0.4371, 0.5257, 0.6606], ["Hf", 0.8491, 0.3208, 0.8403], ["N", 0.3385, 0.16, 0.4236], ["Hf", 0.7039, 0.7585, 0.6889], ["O", 0.3552, 0.1451, 0.8606], ["Hf", 0.4996, 0.8888, 0.6518], ["O", 0.1323, 0.5711, 0.6256], ["N", 0.0305, 0.9775, 0.332], ["Y", 0.1387, 0.6535, 0.7096], ["O", 0.6258, 0.8932, 0.7232], ["Hf", 0.2284, 0.427, 0.3517], ["O", 0.9889, 0.522, 0.842], ["N", 0.014, 0.036, 0.7661], ["Y", 0.4944, 0.7038, 0.3071], ["O", 0.3568, 0.7594, 0.7005], ["N", 0.2776, 0.271, 0.6918], ["Y", 0.7168, 0.4576, 0.7243], ["Hf", 0.6575, 0.6405, 0.8281], ["O", 0.1285, 0.613, 0.4363], ["Hf", 0.8745, 0.9769, 0.8288], ["O", 0.2744, 0.7274, 0.8168], ["Y", 0.5183, 0.04, 0.2982], ["N", 0.0605, 0.2931, 0.6239], ["O", 0.7759, 0.2167, 0.5905], ["N", 0.3187, 0.443, 0.4305], ["N", 0.0389, 0.0785, 0.8786], ["Hf", 0.8136, 0.2656, 0.3667], ["Hf", 0.4887, 0.107, 0.454], ["Hf", 0.2275, 0.0263, 0.3559], ["O", 0.0196, 0.3297, 0.8782], ["O", 0.7686, 0.3259, 0.4467], ["O", 0.997, 0.3941, 0.5252], ["Hf", 0.1364, 0.4508, 0.4655], ["N", 0.1095, 0.8365, 0.4083], ["O", 0.4112, 0.4795, 0.3123], ["O", 0.5544, 0.261, 0.5189], ["O", 0.3305, 0.3622, 0.5648], ["Hf", 0.1917, 0.1446, 0.8183], ["N", 0.5581, 0.881, 0.2458], ["O", 0.3928, 0.1561, 0.3077], ["O", 0.258, 0.0584, 0.6456], ["N", 0.2286, 0.3255, 0.798], ["Hf", 0.7504, 0.5192, 0.3485], ["Hf", 0.5236, 0.5823, 0.441], ["Hf", 0.0287, 0.6989, 0.4798], ["O", 0.82, 0.1276, 0.8149], ["O", 0.5171, 0.0018, 0.8001], ["O", 0.8844, 0.7813, 0.6978], ["N", 0.5919, 0.5438, 0.515], ["Y", 0.9004, 0.6762, 0.6104], ["N", 0.006, 0.8295, 0.5377], ["N", 0.0939, 0.2045, 0.4793], ["N", 0.6947, 0.6536, 0.6187], ["N", 0.6211, 0.607, 0.7447], ["Hf", 0.0756, 0.9426, 0.7052], ["N", 0.501, 0.3225, 0.7641], ["O", 0.6126, 0.0506, 0.4994], ["H", 0.5983, 0.3863, 0.253], ["H", 0.0125, 0.9848, 0.291], ["H", 0.5192, 0.8524, 0.2067], ["H", 0.6596, 0.9403, 0.2393], ["H", 0.0521, 0.0814, 0.9205], ["H", 0.0928, 0.8941, 0.9027], ["H", 0.1559, 0.7967, 0.9164], ["H", 0.0257, 0.2473, 0.8804]]}, "structure_after_r2scan": {"lattice_angstrom": [[11.424, 0.0, 0.0], [-5.712, 9.894, 0.0], [0.0, 0.0, 23.959]], "sites_fractional": [["W", 0.1967, 0.6935, 0.071], ["Se", 0.8647, 0.3622, 0.0008], ["Se", 0.8621, 0.3588, 0.1413], ["W", 0.363, 0.0271, 0.0708], ["Se", 0.0269, 0.6906, 0.0032], ["Se", 0.0299, 0.6932, 0.1413], ["W", 0.1974, 0.1944, 0.0714], ["Se", 0.8642, 0.8597, 0.0004], ["Se", 0.8624, 0.8607, 0.1404], ["W", 0.3627, 0.5254, 0.0699], ["Se", 0.0316, 0.197, 0.0021], ["Se", 0.0294, 0.1934, 0.1406], ["W", 0.5306, 0.861, 0.0695], ["Se", 0.1959, 0.527, 0.0007], ["Se", 0.1978, 0.5274, 0.1406], ["W", 0.5293, 0.3605, 0.0706], ["Se", 0.1965, 0.0275, 0.0018], ["Se", 0.1968, 0.0271, 0.1411], ["W", 0.6974, 0.6933, 0.0702], ["Se", 0.3625, 0.3589, 0.0003], ["Se", 0.3635, 0.3609, 0.1408], ["W", 0.8644, 0.0271, 0.0697], ["Se", 0.5302, 0.6928, 0.0001], ["Se", 0.5295, 0.6918, 0.1387], ["W", 0.6978, 0.1955, 0.0695], ["Se", 0.3625, 0.8606, 0.0006], ["Se", 0.3635, 0.8605, 0.1398], ["W", 0.8618, 0.525, 0.072], ["Se", 0.5288, 0.1937, 0.0008], ["Se", 0.531, 0.1937, 0.1403], ["W", 0.0295, 0.8603, 0.0715], ["Se", 0.6973, 0.5259, 0.0009], ["Se", 0.6955, 0.5269, 0.1409], ["W", 0.0296, 0.3616, 0.0713], ["Se", 0.6979, 0.0282, 0.9994], ["Se", 0.6997, 0.0303, 0.1377], ["O", 0.4542, 0.7409, 0.5903], ["O", 0.7643, 0.5319, 0.8098], ["O", 0.4182, 0.575, 0.807], ["N", 0.382, 0.897, 0.447], ["N", 0.0319, 0.345, 0.3861], ["O", 0.2107, 0.0918, 0.5404], ["O", 0.6874, 0.9005, 0.6294], ["Hf", 0.5395, 0.3042, 0.846], ["Hf", 0.6732, 0.0956, 0.7464], ["O", 0.6869, 0.2827, 0.8822], ["Y", 0.6577, 0.7783, 0.5533], ["N", 0.4069, 0.9547, 0.5823], ["O", 0.0739, 0.7724, 0.7635], ["O", 0.8183, 0.6976, 0.3181], ["Hf", 0.9585, 0.4007, 0.6072], ["O", 0.7501, 0.2964, 0.7664], ["Hf", 0.9611, 0.6792, 0.8285], ["Hf", 0.8677, 0.0841, 0.624], ["O", 0.8622, 0.5426, 0.5321], ["O", 0.5451, 0.4642, 0.8751], ["O", 0.8561, 0.4436, 0.3338], ["Hf", 0.4107, 0.1753, 0.698], ["O", 0.904, 0.9287, 0.4417], ["O", 0.5933, 0.4044, 0.2917], ["Y", 0.2828, 0.5237, 0.6043], ["O", 0.2757, 0.58, 0.5179], ["O", 0.2743, 0.6206, 0.3375], ["O", 0.5288, 0.7602, 0.4825], ["Y", 0.6033, 0.9208, 0.4197], ["Hf", 0.5257, 0.462, 0.5996], ["Hf", 0.403, 0.4349, 0.7446], ["Hf", 0.2021, 0.9176, 0.58], ["O", 0.2536, 0.0366, 0.7545], ["Hf", 0.187, 0.1975, 0.6172], ["Hf", 0.2614, 0.7749, 0.3814], ["Hf", 0.9215, 0.8115, 0.3829], ["N", 0.544, 0.0852, 0.678], ["O", 0.47, 0.8607, 0.3506], ["O", 0.2762, 0.9006, 0.3201], ["Hf", 0.5717, 0.1612, 0.5912], ["Y", 0.4758, 0.7841, 0.7917], ["Hf", 0.9984, 0.9999, 0.5152], ["Hf", 0.4225, 0.3242, 0.3474], ["O", 0.2094, 0.2402, 0.3426], ["O", 0.8325, 0.0087, 0.539], ["N", 0.1132, 0.825, 0.8844], ["Y", 0.1912, 0.4986, 0.8301], ["Y", 0.8228, 0.1921, 0.4968], ["N", 0.5511, 0.3147, 0.6358], ["Y", 0.061, 0.2539, 0.7275], ["N", 0.5785, 0.445, 0.4051], ["O", 0.1815, 0.7549, 0.5333], ["Y", 0.003, 0.132, 0.3913], ["O", 0.5808, 0.1297, 0.3849], ["N", 0.0013, 0.0189, 0.6339], ["O", 0.6118, 0.7337, 0.383], ["Hf", 0.6943, 0.4487, 0.4799], ["Y", 0.2989, 0.9271, 0.8196], ["O", 0.8863, 0.498, 0.6621], ["O", 0.8414, 0.6191, 0.4274], ["O", 0.8413, 0.1406, 0.699], ["O", 0.8035, 0.1019, 0.4131], ["O", 0.1063, 0.4617, 0.7456], ["O", 0.6623, 0.8199, 0.8356], ["O", 0.8556, 0.7775, 0.8429], ["Hf", 0.3726, 0.7961, 0.5215], ["O", 0.7333, 0.1585, 0.2998], ["Hf", 0.285, 0.2636, 0.4826], ["O", 0.1025, 0.8026, 0.6475], ["O", 0.4364, 0.523, 0.6598], ["Hf", 0.8456, 0.3153, 0.8407], ["N", 0.3315, 0.1588, 0.4221], ["Hf", 0.6998, 0.753, 0.6889], ["O", 0.3552, 0.1423, 0.8589], ["Hf", 0.4909, 0.8823, 0.653], ["O", 0.1293, 0.5694, 0.623], ["N", 0.0233, 0.9767, 0.3321], ["Y", 0.1265, 0.646, 0.7065], ["O", 0.6184, 0.8899, 0.7237], ["Hf", 0.2222, 0.4262, 0.3506], ["O", 0.9846, 0.517, 0.8408], ["N", 0.0104, 0.0322, 0.7657], ["Y", 0.4922, 0.7061, 0.3078], ["O", 0.348, 0.7585, 0.7033], ["N", 0.2709, 0.2681, 0.6911], ["Y", 0.7134, 0.454, 0.7229], ["Hf", 0.6499, 0.6331, 0.8277], ["O", 0.1274, 0.6148, 0.4367], ["Hf", 0.8699, 0.9707, 0.8282], ["O", 0.2759, 0.7253, 0.8247], ["Y", 0.5117, 0.04, 0.2995], ["N", 0.0555, 0.289, 0.6233], ["O", 0.7733, 0.2153, 0.5907], ["N", 0.312, 0.44, 0.4295], ["N", 0.0339, 0.0748, 0.8779], ["Hf", 0.8092, 0.2671, 0.3665], ["Hf", 0.4817, 0.1077, 0.4536], ["Hf", 0.2212, 0.0257, 0.3542], ["O", 0.0166, 0.324, 0.8786], ["O", 0.7619, 0.3258, 0.4465], ["O", 0.9924, 0.3924, 0.5247], ["Hf", 0.1327, 0.451, 0.4652], ["N", 0.104, 0.836, 0.4073], ["O", 0.4076, 0.4822, 0.3125], ["O", 0.5426, 0.2621, 0.518], ["O", 0.3257, 0.359, 0.5645], ["Hf", 0.1899, 0.1413, 0.8177], ["N", 0.5648, 0.8872, 0.2471], ["O", 0.389, 0.1563, 0.3069], ["O", 0.2525, 0.0564, 0.6448], ["N", 0.225, 0.3213, 0.7981], ["Hf", 0.7437, 0.5191, 0.3476], ["Hf", 0.516, 0.5824, 0.4409], ["Hf", 0.0214, 0.6969, 0.4793], ["O", 0.815, 0.1228, 0.8144], ["O", 0.5106, 0.9997, 0.7993], ["O", 0.8797, 0.7747, 0.6983], ["N", 0.5852, 0.5447, 0.5142], ["Y", 0.8963, 0.6726, 0.6096], ["N", 0.0005, 0.8273, 0.5369], ["N", 0.0881, 0.2022, 0.4795], ["N", 0.6915, 0.6504, 0.6181], ["N", 0.6182, 0.6007, 0.7439], ["Hf", 0.0703, 0.9394, 0.7039], ["N", 0.4961, 0.3171, 0.7618], ["O", 0.6074, 0.0629, 0.5035], ["H", 0.5905, 0.3647, 0.2561], ["H", 0.0093, 0.9885, 0.291], ["H", 0.5441, 0.8657, 0.2062], ["H", 0.6657, 0.9562, 0.2484], ["H", 0.0513, 0.0735, 0.9193], ["H", 0.0842, 0.8834, 0.9055], ["H", 0.1531, 0.7881, 0.9125], ["H", 0.0225, 0.241, 0.8803]]}, "definitions": "The barrier for holes is the channel's valence edge less the insulator's, and that for electrons is the insulator's conduction edge less the channel's. By our own rule, the glass's valence edge passes over one filled level for every 20 anions, which in oxides usually puts it 0.2 to 0.7 eV under the highest, and with nitrogen can put it further. Its conduction edge passes over up to as many empty levels that are spread over fewer than ten atoms.", "run_times": ["r²SCAN and HSE06 on the channel in our DFT code, 2 runs (3 to 12 atoms): 24 to 45 s each on 16 vCPUs (AMD EPYC, Intel Xeon).", "melt, quench and vibrations of the glass with PET-MAD, 6 runs (104 atoms): 1,529 to 2,790 s each on 4 vCPUs (AMD EPYC).", "r²SCAN relaxation of the glass in our DFT code, 6 runs (104 atoms): 143 to 904 s each on 16 vCPUs (AMD EPYC, Intel Xeon).", "levels of the glass in our DFT code, once with HSE06 and twice with dielectric-dependent PBE0, 6 runs (104 atoms): 432 to 828 s each on 16 vCPUs (AMD EPYC, Intel Xeon).", "melt and quench of the film with PET-MAD, 16 runs (134 atoms): 1,832 to 3,941 s each on 4 vCPUs (AMD EPYC).", "relaxation of the sheet on the film with PET-MAD and D3, 16 runs (170 atoms): 437 to 946 s each on 4 vCPUs (AMD EPYC).", "r²SCAN+rVV10 relaxation of the stack in our DFT code, 16 runs (170 atoms): 100 to 447 s each on 16 vCPUs (AMD EPYC, Intel Xeon)."]}